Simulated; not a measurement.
{"formula": "Bi2NiZrO6", "space_group": "P2_1/c", "property": "electric field gradients and quadrupole couplings", "method": {"name": "r²SCAN+U (U = 2.4 eV on Ni)", "program": "our DFT code", "known_error": "In our tests on 74 crystals, none a known magnet or with a U, 83 quadrupole couplings lay typically 10% from the measured ones, but small ones can be far off, and in four salts with nearly degenerate d orbitals Fe's Mössbauer splittings were mostly 1.6 to 3 times too large."}, "notes": ["The gradients are for atoms at rest. Vzz is the tensor's principal value of largest size. A coupling is the size of eQVzz/h, for the isotope's tabulated quadrupole moment Q (Stone, IAEA, INDC(NDS)-0833, 2021, and for Bi arXiv:2503.19488). A site's number counts its element's sites in the structure's order. The gradients are calculated with harder PAW data than usual, which can change the gradients at elements other than Bi by about a tenth.", "Spin–orbit coupling is left out, which can move the gradients at and beside Bi. In our tests it moved some heavy elements' by next to nothing, and Bi's in Bi₂Se₃ by over half.", "The gradient at Ni is less sure than the known error says. In our repeats of gradients over 0.3 × 10²¹ V/m² that passed our other checks, our DFT code's and VASP's sizes differed by over a quarter at 17 of 48 sites of Ni and 12 of 44 of Ir, against 4% of all others.", "The gradients are those of the magnetic state, whose order, uneven filling of the orbitals or slight distortion can give a site a gradient or an asymmetry that the structure's symmetry forbids. Where it makes a site's atoms differ, the largest is given. An NQR line leaves out the hyperfine field of that order, which would split it.", "The remaining notes are on the crystal's structure and ground state.", "In our tests on oxides of divalent Mn or Ni, the gap in r²SCAN with a U was mostly too narrow, by up to 1.8 eV.", "With spin–orbit coupling a gap in r²SCAN+U is usually too narrow, so it needn't be nearer the real one than the gap without.", "r²SCAN+U can choose the wrong magnetic order, or give one to a crystal that really has none."], "caution": "Some of these results are doubtful; see the notes after them.", "structure": {"cell": {"a": 5.523, "b": 5.862, "c": 9.658, "beta": 124.34}, "sites": [["Bi", "4e", 0.241, 0.0439, 0.7516], ["Ni", "2a", 0, 0, 0], ["Zr", "2d", 0.5, 0, 0.5], ["O", "4e", 0.1312, 0.1883, 0.4471], ["O", "4e", 0.2662, 0.693, 0.4465], ["O", "4e", 0.3638, 0.035, 0.2485]], "relaxed_in": "r²SCAN+U (U = 2.4 eV on Ni)", "starting_structure": "a calculated one from the Alexandria database"}, "values": {"sites": {"Bi": {"Vzz_1e21_V_per_m2": -12.1, "asymmetry": 0.8, "Vzz_axis": "at 39° to its shortest bond (to O)", "isotope": "209Bi", "quadrupole_coupling_size_MHz": 124, "highest_NQR_line_MHz": 19.5}, "Ni": {"Vzz_1e21_V_per_m2": -1.05, "asymmetry": 0.54, "isotope": "61Ni", "quadrupole_coupling_size_MHz": 4.12, "highest_NQR_line_MHz": 2.16}, "Zr": {"Vzz_1e21_V_per_m2": 1.71, "asymmetry": 0.85, "isotope": "91Zr", "quadrupole_coupling_size_MHz": 7.27, "highest_NQR_line_MHz": 1.97}, "O1": {"Vzz_1e21_V_per_m2": 2.25, "asymmetry": 0.43, "isotope": "17O", "quadrupole_coupling_size_MHz": 1.39, "highest_NQR_line_MHz": 0.403}, "O2": {"Vzz_1e21_V_per_m2": 1.77, "asymmetry": 0.15, "isotope": "17O", "quadrupole_coupling_size_MHz": 1.09, "highest_NQR_line_MHz": 0.326}, "O3": {"Vzz_1e21_V_per_m2": 4.04, "asymmetry": 0.51, "isotope": "17O", "quadrupole_coupling_size_MHz": 2.5, "highest_NQR_line_MHz": 0.716}}}, "ground_state": {"method": "r²SCAN+U", "program": "our DFT code", "energy_above_hull_meV_per_atom": 75, "magnetic_order": "antiferromagnetic"}, "notes_on_the_results": {"notes": ["By Löwdin's projections, Bi's p orbital along the axis of Vzz holds 0.54 electrons, and the two across it 0.53 each on average. These counts move charge from anions to cations, so they compare only between sites with like neighbours, and to about 0.03 electron. In our tests an imbalance of under 0.2 electron followed the gradient poorly.", "Where the asymmetry is near 1, Vzz's sign and axis say little.", "The remaining notes are on the crystal's structure and ground state.", "The ground state's band edges weren't searched for again with spin–orbit coupling, so its gap with that may be too wide."]}, "run_times": {"this_property": ["Our DFT code, r²SCAN+U single point with electric field gradients (40 atoms, 80 k-points, spin-polarised, 800 eV cutoff): 2.6 min on 16 vCPUs (AMD EPYC).", "Our DFT code, r²SCAN+U single point (40 atoms, 80 k-points, spin-polarised): 63 s on 16 vCPUs (AMD EPYC).", "Together these used 59 vCPU-minutes."]}}